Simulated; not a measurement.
{"step": "cyclo[C(CH2CH3)(SiH)CHCHCHCH]* → cyclo[C(CH2CH3)(Si)CHCHCHCH]* + H*", "face": "NiSi(010)", "about": "Part of a network of reactions for the thermal atomic layer deposition of NiSi on itself. The slab was cut from the crystal at rev-vdW-DF2's lattice (a = 5.156, b = 3.364, c = 5.600 Å), and is 6.7 Å thick, with its lowest 40% of atoms held and Ni and Si outermost. In rev-vdW-DF2 its surface energy is 16% above that of the lowest face that was tried, (111), at chemical potentials midway between those of the film's equilibria with its two neighbouring solids. In rev-vdW-DF2's tests of this slab with Cl, CO and an adatom, a finer k-mesh than the energies' moved an energy of adsorption by up to 0.01 eV (0.9%), a wider cell (where the site was the same) by 0.05 eV (3.9%), and more held layers by 0.03 eV (2.3%), where the percentages are of those energies' mean size. Large adsorbates in the wide cell also shift the top atoms sideways, by up to 0.5 Å, which those tests don't cover. ", "method": "Plane-wave PAW DFT in our DFT code. rev-vdW-DF2 made the structures and vibrations, from starts that learned potentials proposed, and r²SCAN+rVV10, optB88-vdW and RPBE are single points on those structures. optB88-vdW is close kin to rev-vdW-DF2, so their agreement shows little, and RPBE has no dispersion, so it binds large fragments too weakly. A star marks what is adsorbed. Each fragment is alone in its cell on a clean face, where a film that grows is crowded and rough. Energies are electronic, with no zero-point energy unless they say so. The slab is Ni40Si40, with its lowest 32 atoms held, in a cell of 1.16 nm² by 25 Å, with a dipole correction. Its k-mesh is 2×2 shifted for structures and 3×3 shifted for energies, which are extrapolated from a Gaussian smearing of 0.2 eV. Each energy had a search for lower electronic states. rev-vdW-DF2's also tested for a magnet, and the other methods have spin only where it found one. Wavenumbers are with the slab held still, so by the reduced mass the stretch of a bond to one of its atoms is too low, by up to about half where that atom is much the lighter. Reactants and products are each at their lowest found, and apart, from runs that aren't among those timed here. Atoms count as bonded within 1.22 times the sum of their covalent radii plus 0.1 Å, and hollows of different stacking aren't told apart.", "search": "The learned potential PET-MAD began 18 scans and 40 guesses with the bonds half made, and refined the lowest, which it also tried at 24 other places. Another learned potential climbed from 32 copies of the lowest tops. DFT tried 3 of the lowest paths, and a lower one may exist. Moves between sites and conformers are taken to be faster than the step. One calculator jumped between all these structures, which is the likely cause of any warning on its trajectory's energy.", "known_errors": ["Against 15 barriers of small molecules on Ru, Rh, Ir and NiAl, derived from measurements (three are those of functionals that match molecular beams, one of them RPBE), the mean absolute error was 0.41 eV (46% of the mean size) in rev-vdW-DF2, 0.50 (55%) in r²SCAN+rVV10, 0.35 (39%) in optB88-vdW and 0.16 (18%) in RPBE. On average rev-vdW-DF2 put the 7 from the gas 0.56 eV (77%) too low, the 5 splittings on the surface 0.29 eV (31%) too low and the 3 recombinations 0.28 eV (22%) too high. In rev-vdW-DF2, 29 differences between them of over 0.2 eV (0.87 on average) were 58% off, and 86% had the right sign. So rev-vdW-DF2 missed our pass mark (0.2 eV and 25%, with differences under 50% off and 85% right in sign). RPBE met it. Trends between faces are barely tested. No measured case had a halogen, a precursor or a large ligand, or was on Mo or a silicide.", "A random 162 steps were searched again on PET-MAD alone, about three times as hard and from another seed. In rev-vdW-DF2 its top was over 0.1 eV lower (about 14% of a typical barrier) in 24, and that much higher in 11. Only 10 of the lower ones were converged saddles that lead to the products, and those were at most 0.5 eV lower.", "As a test of the program alone, VASP made r²SCAN+rVV10 single points on the same structures for 1099 steps of smaller fragments without spin. Its barriers differed from our DFT code's by a mean 0.004 eV (0.6% of their mean size), and by at most 0.03."], "outcome": "The top is a saddle that was converged on DFT's forces, with a negative curvature along its mode. DFT relaxations from its two sides gave the structures before and after it. Those could stop at 0.05 eV/Å, so either may be a shelf and no true minimum.", "top_above_the_reactants_eV": {"rev-vdW-DF2": 0.41, "r²SCAN+rVV10": 0.43, "optB88-vdW": 0.51, "RPBE": 0.46, "range": "0.10 eV, 22% of their mean size (0.10 eV without RPBE)"}, "reaction_energy_eV": {"rev-vdW-DF2": -0.03, "r²SCAN+rVV10": -0.1, "optB88-vdW": 0.02, "RPBE": 0.02, "range": "0.12 eV, of values near zero (0.12 eV without RPBE)", "signs": "too near zero to tell"}, "rates": {"about": "By transition-state theory, at kT/h over the highest in free energy of the top and the two sides, with no tunnelling, diffusion or count of equivalent paths. Where two fragments meet, a constant is per site, and is to be multiplied by both coverages. The adsorbate's atoms vibrate harmonically on a rigid slab, with imaginary modes and those under 50 cm⁻¹ raised to that, which understates the entropy of what is loosely bound.", "°C": [200, 300, 400], "forward": {"rev-vdW-DF2_zero_point_change_to_the_top_eV": -0.09, "rev-vdW-DF2_prefactor_over_the_top_at_300_°C_per_s": "9.1e+12", "log10_rate_constant_per_s": {"rev-vdW-DF2": [9.6, 10.2, 10.7], "r²SCAN+rVV10": [9.4, 10.0, 10.5], "optB88-vdW": [8.4, 9.3, 9.9], "RPBE": [9.0, 9.7, 10.3], "range": [1.2, 0.9, 0.8], "range_without_RPBE": [1.2, 0.9, 0.8]}}, "backward": {"rev-vdW-DF2_zero_point_change_to_the_top_eV": -0.07, "rev-vdW-DF2_prefactor_over_the_top_at_300_°C_per_s": "5.1e+12", "log10_rate_constant_per_s": {"rev-vdW-DF2": [8.7, 9.4, 9.9], "r²SCAN+rVV10": [7.8, 8.7, 9.3], "optB88-vdW": [8.1, 8.9, 9.5], "RPBE": [8.7, 9.5, 10.0], "range": [0.9, 0.8, 0.7], "range_without_RPBE": [0.9, 0.7, 0.6]}}}, "in_rev-vdW-DF2": {"apart": {"cyclo[C(CH2CH3)(SiH)CHCHCHCH]*": "Si to 1 Ni and 2 Si; C to 1 Ni (×2); C to 1 Si (×2)", "cyclo[C(CH2CH3)(Si)CHCHCHCH]*": "Si to 2 Ni and 2 Si; C to 1 Si (×2); C to 1 Ni (×2)", "H*": "H to 1 Si"}, "along_the_path": {"before": {"eV_against_the_top_on_the_structures_mesh": -0.19, "parting_Si9–H10_Å": 1.58, "bonded": "Si to 2 Ni and 2 Si; H to 1 Ni; C to 1 Si (×2); C to 1 Ni (×2)"}, "top": {"eV_against_the_top_on_the_structures_mesh": 0.0, "parting_Si9–H10_Å": 2.01, "bonded": "Si to 2 Ni and 2 Si; H to 2 Ni; C to 1 Si (×2); C to 1 Ni (×2)"}, "after": {"eV_against_the_top_on_the_structures_mesh": 0.0, "parting_Si9–H10_Å": 2.09, "bonded": "Si to 2 Ni and 2 Si; H to 2 Ni; C to 1 Si (×2); C to 1 Ni (×2)"}}, "at_the_top": {"bonds_to_the_slab_Å": {"Si9–Si(s)": [2.27, 2.53], "Si9–Ni(s)": [2.29, 2.77], "H10–Ni(s)": [1.62, 1.82], "C11–Si(s)": [1.93], "C13–Si(s)": [1.93], "C15–Ni(s)": [2.16], "C17–Ni(s)": [2.32]}, "own_bonds_Å": {"C1–C5": 1.53, "C5–C8": 1.55, "C8–Si9": 1.98, "C8–C11": 1.55, "C11–C13": 1.55, "C13–C15": 1.52, "C8–C17": 1.52, "C15–C17": 1.39}, "bader_charge_e": -1.25, "bader_charges_e": {"C1": 0.02, "C5": 0.05, "C8": -0.53, "Si9": 0.7, "C11": -0.59, "C13": -0.58, "C15": -0.13, "C17": -0.1}, "work_function_eV": {"clean": 5.01, "with_it": 4.16}, "d_band_centre_of_the_bonded_atoms_when_clean_eV": -1.9, "largest_move_of_a_slab_atom_Å": 0.37, "wavenumbers_cm-1": "85i 78 95 133 152 174 219 246 258 311 350 371 392 443 471 574 603 645 705 732 746 782 834 859 887 908 958 976 981 1025 1038 1069 1081 1118 1162 1208 1257 1264 1281 1297 1365 1422 1423 1441 1446 2901 2932 2939 2963 2975 2991 3011 3067 3088", "structure_Å": "C1 0.00 0.00 4.22; H2 -0.11 0.10 5.30; H3 -0.70 -0.78 3.88; H4 -0.32 0.95 3.76; C5 1.44 -0.35 3.86; H6 2.11 0.47 4.19; H7 1.76 -1.25 4.40; C8 1.70 -0.61 2.35; Si9 0.97 0.90 1.28; H10 -0.63 2.06 0.96; C11 1.00 -1.89 1.81; H12 0.11 -2.16 2.40; C13 2.06 -3.02 1.81; H14 1.83 -3.87 2.48; C15 3.36 -2.30 2.11; H16 4.26 -2.83 2.45; C17 3.17 -0.93 2.18; H18 3.93 -0.23 2.53; Ni(s) 1.21 0.61 -1.47; Si(s) 2.64 1.78 0.02; Si(s) 0.32 -1.25 0.12; Ni(s) -0.99 0.73 0.11; Ni(s) -1.58 3.24 -0.04; Si(s) 2.58 -3.47 0.01; Ni(s) 4.10 -1.67 0.19"}}, "run_times": ["a search for a fragment's poses with the learned potential PET-MAD (98 atoms): 678 s on 16 vCPUs (AMD EPYC).", "a search for a step's saddles with the learned potential PET-MAD (98 atoms): 1,016 s on 16 vCPUs (Intel Xeon).", "rev-vdW-DF2 search for a saddle and its ends in our DFT code, with the learned potential PET-MAD choosing the steps, 2 runs (98 atoms): 965 to 1,669 s each on 16 vCPUs (Intel Xeon).", "rev-vdW-DF2 relaxation of a slab in our DFT code (80 atoms): 40 s on 16 vCPUs (Intel Xeon).", "rev-vdW-DF2 single point on a slab in our DFT code, with a search for lower electronic states, 3 runs (80 to 98 atoms): 38 to 545 s each on 16 vCPUs (AMD EPYC, Intel Xeon).", "r²SCAN+rVV10 single point on a slab in our DFT code, with a search for lower electronic states, 2 runs (80 to 98 atoms): 204 to 477 s each on 16 vCPUs (AMD EPYC, Intel Xeon).", "optB88-vdW single point on a slab in our DFT code, with a search for lower electronic states, 2 runs (80 to 98 atoms): 35 to 111 s each on 16 vCPUs (AMD EPYC).", "RPBE single point on a slab in our DFT code, with a search for lower electronic states, 2 runs (80 to 98 atoms): 28 to 43 s each on 16 vCPUs (AMD EPYC).", "searches for saddles and their ends with a learned potential, and not DFT (98 atoms): 23 s on one shared H100.", "rev-vdW-DF2 force constants of an adsorbate by finite differences in our DFT code, 3 runs (98 atoms): 703 to 1,829 s each on 16 vCPUs (AMD EPYC, Intel Xeon)."]}